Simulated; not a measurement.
{"formula": "La2ScCrSe6", "space_group": "P2_1/c", "property": "electric field gradients and quadrupole couplings", "method": {"name": "r²SCAN", "program": "dft", "known_error": "In our tests on 74 crystals, none a known magnet or with a U, 83 quadrupole couplings lay typically 10% from the measured ones, but small ones can be far off, and in four salts with nearly degenerate d orbitals Fe's Mössbauer splittings were mostly 1.6 to 3 times too large."}, "notes": ["The gradients are for atoms at rest. Vzz is the tensor's principal value of largest size. A coupling is the size of eQVzz/h, for the isotope's tabulated quadrupole moment Q (Stone, IAEA, INDC(NDS)-0833, 2021). A site's number counts its element's sites in the structure's order.", "The gradients are those of the magnetic state, whose order, uneven filling of the orbitals or slight distortion can give a site a gradient or an asymmetry that the structure's symmetry forbids. Where it makes a site's atoms differ, the largest is given. An NQR line leaves out the hyperfine field of that order, which would split it.", "The remaining notes are on the crystal's structure and ground state.", "r²SCAN can choose the wrong magnetic order, or give one to a crystal that really has none."], "caution": "The crystal's structure or ground state is in some doubt; see the notes after the results.", "values": {"sites": {"La": {"Vzz_1e21_V_per_m2": -7.12, "asymmetry": 0.13, "isotope": "139La", "quadrupole_coupling_size_MHz": 35.5, "highest_NQR_line_MHz": 7.59}, "Sc": {"Vzz_1e21_V_per_m2": 1.4, "asymmetry": 0.53, "Vzz_axis": "at 83° to its shortest bond (to Se)", "isotope": "45Sc", "quadrupole_coupling_size_MHz": 7.43, "highest_NQR_line_MHz": 1.55}, "Cr": {"Vzz_1e21_V_per_m2": 2.02, "asymmetry": 0.11, "isotope": "53Cr", "quadrupole_coupling_size_MHz": 7.33, "highest_NQR_line_MHz": 3.67}, "Se1": {"Vzz_1e21_V_per_m2": 10.0, "asymmetry": 0.57}, "Se2": {"Vzz_1e21_V_per_m2": 9.41, "asymmetry": 0.53}, "Se3": {"Vzz_1e21_V_per_m2": 11.6, "asymmetry": 0.68}}}, "structure": {"cell": {"a": 6.739, "b": 7.424, "c": 11.892, "beta": 123.77}, "sites": [["La", "4e", 0.2909, 0.101, 0.752], ["Sc", "2a", 0, 0, 0], ["Cr", "2d", 0.5, 0, 0.5], ["Se", "4e", 0.1439, 0.0222, 0.2574], ["Se", "4e", 0.2372, 0.6822, 0.0527], ["Se", "4e", 0.3813, 0.1946, 0.0535]], "relaxed_in": "r²SCAN", "starting_structure": "a calculated one from the Alexandria database"}, "ground_state": {"method": "r²SCAN", "program": "dft", "energy_above_hull_meV_per_atom": 21, "magnetic_order": "ferromagnetic"}, "notes_on_the_results": {"notes": ["The remaining notes are on the crystal's structure and ground state.", "Without a U, the gap in r²SCAN of a compound with moments on an open d shell can be several times too narrow."]}, "run_times": {"this_property": ["r²SCAN single point with electric field gradients (20 atoms, 96 k-points, spin-polarised): 63 s on 16 vCPUs (AMD EPYC)."]}}